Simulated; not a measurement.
{"material": "amorphous Ti₀.₉Zn₀.₁O₁.₃₈N₀.₃₅ on GaN", "family": "amorphous insulators on GaN and silicon carbide", "design": {"channel": "GaN", "host": "Ti", "guest": "Zn", "share": 0.1, "nitrogen": 0.2}, "what": "one cell of amorphous Ti₀.₉Zn₀.₁O₁.₃₈N₀.₃₅", "formula": "Ti36Zn4N14O55", "method": "Quenched from the melt with the learned potential PET-MAD, which also gave the vibrations, and relaxed with its cell in r²SCAN (our DFT code). The gap with vibrations is from one snapshot, so its difference from the gap at rest is noisy. A gap is at Γ. It passes over one filled level for every 20 anions, and up to as many empty ones that are spread over fewer than ten atoms. The optical permittivity is from r²SCAN in VASP.", "check_against_measurements": {"summary": "Barriers for holes were compared with 18 photoemission values from three groups, mostly of simple oxides on GaN. A change of insulator within one group's values was 0.63 eV off, against 1.03 eV for predicting no change, but among the metal oxides alone it was hardly better than predicting no change. Barriers for electrons failed the same check (1.6 eV off, no better than no change), and oxynitrides, the interface's own dipole and the other properties are unchecked.", "properties": {"barrier for holes": {"bar": "missed, with an error in a change of 0.63 eV, where 0.5 was allowed and predicting no change gives 1.03", "least_change_taken_as_resolved": "0.65 eV"}}, "failed": {"barrier for electrons": "an error in a change of 1.63 eV, against a bar of 0.50 and 1.60 for predicting no change"}}, "known_limit": "Against 12 measured cases on GaN and SiC, ten of this method's conduction edges were within about 0.8 eV, as often high as low. MgO's was about 3 eV too low, and that of an oxide of Al and Ti 1.5 eV too high. So a change in the barrier for electrons between insulators was no better than predicting none.", "caveats": ["By our own rule, a cell is partly crystallised if its cations' strongest Bragg peak is over half a perfect crystal's. Glassy ones have 0.15 to 0.4 of it, and some lie between.", "The hybrid's gaps of these glasses can miss those of real films by about 2 eV either way. Silica's is 9.9 eV against a measured 8.9 (Afanas'ev and Stesmans, 2000), and MgO's barriers on GaN are 2.3 eV for holes and 0.1 for electrons, against a measured 1.2 and 2.8 (Supardan and colleagues, 2019)."], "quench_ps": 14.7, "partly_crystallised": false, "gap_ev": {"r2scan": 2.411, "hse06": 3.368, "dielectric_dependent_pbe0": 3.478, "dielectric_dependent_pbe0_with_vibrations": 3.172}, "cations": {"Ti": {"anions_around": 5.472, "median_bond_angstrom": 1.954}, "Zn": {"anions_around": 3.75, "median_bond_angstrom": 1.976}}, "largest_force_left_ev_angstrom": 0.06, "structure_from_learned_potential": {"lattice_angstrom": [[11.03, 0.0, 0.0], [0.0, 11.03, 0.0], [0.0, 0.0, 11.03]], "sites_fractional": [["Ti", 0.8694, 0.4115, 0.7975], ["O", 0.536, 0.719, 0.7293], ["O", 0.5128, 0.6007, 0.3862], ["Ti", 0.0538, 0.4036, 0.2948], ["Ti", 0.3537, 0.0524, 0.7453], ["O", 0.168, 0.3791, 0.9365], ["N", 0.1618, 0.7626, 0.7088], ["Ti", 0.5143, 0.9899, 0.2166], ["Zn", 0.9856, 0.7396, 0.7382], ["O", 0.2895, 0.3114, 0.7249], ["O", 0.7201, 0.4757, 0.4536], ["O", 0.3573, 0.9099, 0.8513], ["N", 0.8207, 0.714, 0.3535], ["Ti", 0.6011, 0.4088, 0.8765], ["N", 0.7687, 0.1422, 0.0316], ["Ti", 0.2067, 0.8778, 0.3299], ["O", 0.1158, 0.9959, 0.4467], ["Ti", 0.644, 0.1235, 0.6593], ["O", 0.1954, 0.4485, 0.2084], ["O", 0.9516, 0.2746, 0.8492], ["N", 0.7147, 0.6968, 0.5653], ["O", 0.3381, 0.1359, 0.455], ["N", 0.5639, 0.3508, 0.0222], ["Ti", 0.4349, 0.9696, 0.5025], ["Ti", 0.3523, 0.128, 0.0453], ["O", 0.6268, 0.2913, 0.7482], ["Ti", 0.4447, 0.6032, 0.9688], ["O", 0.1678, 0.8615, 0.0279], ["N", 0.112, 0.2602, 0.4028], ["O", 0.1575, 0.0063, 0.2323], ["N", 0.3345, 0.9082, 0.6253], ["Zn", 0.8465, 0.7849, 0.9731], ["Ti", 0.6955, 0.6775, 0.742], ["Ti", 0.3253, 0.8381, 0.9969], ["Zn", 0.4407, 0.3834, 0.1461], ["Ti", 0.153, 0.6456, 0.5655], ["Ti", 0.6665, 0.2395, 0.1195], ["O", 0.3202, 0.69, 0.8963], ["O", 0.094, 0.7683, 0.251], ["O", 0.1739, 0.7916, 0.48], ["O", 0.3168, 0.2713, 0.129], ["Ti", 0.0528, 0.1097, 0.3411], ["O", 0.392, 0.1384, 0.8906], ["O", 0.0101, 0.5677, 0.244], ["Ti", 0.4827, 0.6956, 0.2329], ["Ti", 0.8718, 0.1346, 0.897], ["O", 0.1762, 0.1355, 0.034], ["O", 0.6449, 0.9518, 0.1309], ["O", 0.3139, 0.7238, 0.2616], ["Ti", 0.1591, 0.3017, 0.0761], ["Ti", 0.3281, 0.7698, 0.7314], ["O", 0.182, 0.5598, 0.4183], ["Ti", 0.0536, 0.9768, 0.0829], ["O", 0.9454, 0.4386, 0.4299], ["N", 0.8441, 0.6399, 0.0788], ["Ti", 0.8002, 0.0138, 0.1627], ["O", 0.9843, 0.6429, 0.5711], ["O", 0.2077, 0.5129, 0.6819], ["O", 0.7281, 0.1634, 0.2606], ["O", 0.3891, 0.5435, 0.1061], ["Ti", 0.7394, 0.0985, 0.4175], ["Ti", 0.6743, 0.3829, 0.6048], ["O", 0.997, 0.5053, 0.7913], ["O", 0.7787, 0.9519, 0.3344], ["N", 0.4805, 0.0926, 0.6408], ["O", 0.3781, 0.9674, 0.1047], ["O", 0.9913, 0.9262, 0.656], ["Ti", 0.9244, 0.7166, 0.2128], ["Ti", 0.5208, 0.6582, 0.5498], ["N", 0.6451, 0.2335, 0.5173], ["O", 0.0154, 0.3117, 0.1676], ["O", 0.5119, 0.1445, 0.1417], ["O", 0.6102, 0.5842, 0.1884], ["O", 0.529, 0.8244, 0.5028], ["Ti", 0.3706, 0.4521, 0.6728], ["O", 0.5721, 0.8175, 0.2897], ["Ti", 0.7301, 0.5255, 0.0695], ["Ti", 0.1305, 0.3873, 0.7722], ["O", 0.7758, 0.4154, 0.9396], ["Ti", 0.6966, 0.8337, 0.435], ["N", 0.0795, 0.2944, 0.6366], ["Ti", 0.4749, 0.2302, 0.4441], ["O", 0.4414, 0.4773, 0.8288], ["O", 0.368, 0.3443, 0.5251], ["N", 0.9073, 0.8775, 0.1125], ["O", 0.7699, 0.0802, 0.7756], ["Ti", 0.6267, 0.4704, 0.3158], ["O", 0.5131, 0.3459, 0.3148], ["O", 0.4665, 0.7524, 0.0626], ["Ti", 0.1425, 0.9237, 0.6043], ["O", 0.5472, 0.068, 0.3769], ["O", 0.7281, 0.5099, 0.7358], ["O", 0.5328, 0.486, 0.6033], ["N", 0.8234, 0.7777, 0.8015], ["Zn", 0.8177, 0.9256, 0.6906], ["O", 0.9571, 0.0855, 0.2014], ["N", 0.7101, 0.9862, 0.5554], ["Ti", 0.9651, 0.2966, 0.5167], ["O", 0.3578, 0.6459, 0.6028], ["O", 0.2084, 0.0904, 0.6657], ["Ti", 0.2278, 0.237, 0.5628], ["O", 0.8403, 0.343, 0.6342], ["O", 0.6168, 0.5847, 0.94], ["O", 0.3645, 0.9316, 0.3501], ["Ti", 0.8431, 0.6066, 0.4766], ["O", 0.7327, 0.3994, 0.1984], ["O", 0.9857, 0.0261, 0.9357], ["Ti", 0.1832, 0.6109, 0.2642], ["O", 0.905, 0.1482, 0.4448]]}, "structure_after_r2scan": {"lattice_angstrom": [[11.026, 0.241, -0.057], [0.241, 11.125, -0.202], [-0.057, -0.202, 11.008]], "sites_fractional": [["Ti", 0.8681, 0.4057, 0.7976], ["O", 0.5416, 0.7224, 0.727], ["O", 0.5177, 0.6071, 0.3894], ["Ti", 0.0514, 0.4017, 0.2884], ["Ti", 0.3547, 0.0523, 0.7513], ["O", 0.1647, 0.3671, 0.9333], ["N", 0.163, 0.7713, 0.7118], ["Ti", 0.5293, 0.9893, 0.2081], ["Zn", 0.9925, 0.7532, 0.7443], ["O", 0.297, 0.3176, 0.717], ["O", 0.7206, 0.4741, 0.4528], ["O", 0.3566, 0.9133, 0.8555], ["N", 0.8312, 0.714, 0.3585], ["Ti", 0.5968, 0.4084, 0.8785], ["N", 0.7686, 0.1436, 0.0361], ["Ti", 0.2038, 0.8685, 0.3342], ["O", 0.1149, 0.9986, 0.45], ["Ti", 0.6407, 0.1275, 0.6617], ["O", 0.1961, 0.4284, 0.2159], ["O", 0.9343, 0.2624, 0.8475], ["N", 0.7198, 0.697, 0.5643], ["O", 0.3443, 0.1354, 0.4615], ["N", 0.5591, 0.3524, 0.0224], ["Ti", 0.4296, 0.971, 0.5037], ["Ti", 0.3577, 0.125, 0.0459], ["O", 0.6306, 0.2953, 0.7443], ["Ti", 0.4323, 0.5969, 0.9768], ["O", 0.1733, 0.8562, 0.03], ["N", 0.1106, 0.2565, 0.3999], ["O", 0.155, 0.9962, 0.2356], ["N", 0.3336, 0.9089, 0.6245], ["Zn", 0.843, 0.7793, 0.9762], ["Ti", 0.7039, 0.6793, 0.7355], ["Ti", 0.3295, 0.84, 0.9988], ["Zn", 0.4293, 0.3924, 0.1409], ["Ti", 0.1539, 0.6489, 0.5621], ["Ti", 0.6631, 0.2424, 0.1232], ["O", 0.3269, 0.6945, 0.8922], ["O", 0.0995, 0.757, 0.2465], ["O", 0.1628, 0.7949, 0.4833], ["O", 0.3209, 0.2686, 0.1256], ["Ti", 0.0523, 0.1069, 0.3412], ["O", 0.3929, 0.1438, 0.8921], ["O", 0.016, 0.5637, 0.2331], ["Ti", 0.4837, 0.7041, 0.2463], ["Ti", 0.8657, 0.1276, 0.8978], ["O", 0.1818, 0.1281, 0.0386], ["O", 0.6556, 0.9462, 0.1164], ["O", 0.3151, 0.719, 0.2759], ["Ti", 0.1585, 0.2938, 0.0732], ["Ti", 0.3278, 0.7762, 0.7315], ["O", 0.1864, 0.5661, 0.4125], ["Ti", 0.0546, 0.9733, 0.0838], ["O", 0.9472, 0.4436, 0.4288], ["N", 0.8298, 0.6437, 0.0857], ["Ti", 0.8055, 0.0104, 0.1617], ["O", 0.9877, 0.644, 0.5746], ["O", 0.2089, 0.5205, 0.6798], ["O", 0.7246, 0.1649, 0.2642], ["O", 0.3506, 0.5451, 0.1051], ["Ti", 0.7437, 0.0977, 0.4147], ["Ti", 0.6741, 0.3861, 0.5995], ["O", 0.9942, 0.4975, 0.7981], ["O", 0.7799, 0.9524, 0.3282], ["N", 0.487, 0.0803, 0.6537], ["O", 0.387, 0.9665, 0.1092], ["O", 0.9893, 0.937, 0.6594], ["Ti", 0.9265, 0.7131, 0.2131], ["Ti", 0.5198, 0.6684, 0.5546], ["N", 0.6348, 0.2337, 0.5153], ["O", 0.0121, 0.3097, 0.1602], ["O", 0.5185, 0.1416, 0.1368], ["O", 0.5922, 0.5771, 0.1867], ["O", 0.5351, 0.8276, 0.5052], ["Ti", 0.3735, 0.4576, 0.6655], ["O", 0.5792, 0.8247, 0.2883], ["Ti", 0.7229, 0.526, 0.0717], ["Ti", 0.1388, 0.397, 0.7686], ["O", 0.7719, 0.4192, 0.9392], ["Ti", 0.7003, 0.8392, 0.4402], ["N", 0.0824, 0.3033, 0.6367], ["Ti", 0.4779, 0.231, 0.4314], ["O", 0.4379, 0.4788, 0.8253], ["O", 0.3673, 0.3469, 0.5161], ["N", 0.9151, 0.8739, 0.1123], ["O", 0.7576, 0.0734, 0.7803], ["Ti", 0.6223, 0.4693, 0.3169], ["O", 0.5124, 0.3478, 0.3079], ["O", 0.4573, 0.7434, 0.0741], ["Ti", 0.1397, 0.9314, 0.6071], ["O", 0.5464, 0.0667, 0.3719], ["O", 0.7285, 0.5121, 0.7349], ["O", 0.5329, 0.4911, 0.5998], ["N", 0.8274, 0.7793, 0.8026], ["Zn", 0.8157, 0.9234, 0.6908], ["O", 0.9566, 0.086, 0.1981], ["N", 0.7159, 0.9837, 0.5493], ["Ti", 0.9693, 0.3018, 0.5133], ["O", 0.3577, 0.6494, 0.6027], ["O", 0.2126, 0.0985, 0.6672], ["Ti", 0.2344, 0.24, 0.5622], ["O", 0.8396, 0.3425, 0.6286], ["O", 0.6034, 0.5796, 0.9478], ["O", 0.3573, 0.9232, 0.3601], ["Ti", 0.8495, 0.604, 0.4763], ["O", 0.7318, 0.4015, 0.1977], ["O", 0.9865, 0.0238, 0.9379], ["Ti", 0.1928, 0.6014, 0.2538], ["O", 0.9043, 0.1529, 0.4451]]}, "run_times": ["r²SCAN and HSE06 on the channel's crystal in our DFT code (4 atoms): 11 s on 16 vCPUs (Intel Xeon).", "melt, quench and vibrations of the glass with PET-MAD, 6 runs (109 atoms): 2,944 to 3,206 s each on 4 vCPUs (AMD EPYC).", "r²SCAN relaxation of the glass in our DFT code, 6 runs (109 atoms): 180 to 364 s each on 16 vCPUs (AMD EPYC).", "levels of the glass in our DFT code, once with HSE06 and twice with dielectric-dependent PBE0, 6 runs (109 atoms): 330 to 1,039 s each on 16 vCPUs (AMD EPYC, Intel Xeon).", "melt and quench of the insulator on the channel with PET-MAD, 10 runs (291 atoms): 1,472 to 1,752 s each on 16 vCPUs (AMD EPYC).", "r²SCAN relaxation of the stack in our DFT code, 10 runs (381 atoms): 394 to 645 s each on 16 vCPUs (AMD EPYC, Intel Xeon)."]}